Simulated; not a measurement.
{"series": "Permittivity and gap: perovskite BaTiO₃ with 1 M for Ti and 2 La for Ba in 8 formula units, in the lowest arrangement found, stress-free", "what_changes": "M", "about": "These values are gathered from the members' own records, and the series may have further members that aren't given here. A pair of members is compared in the methods that have both. The methods disagree on it if two put it in opposite orders, each by more than any stated margin, and it's otherwise too close to tell if one is within that margin. Signs are counted likewise. A percentage is null where the mean size is within the margin. Agreement between methods doesn't show that they're right.", "quantities": [{"quantity": "1000 over the mean static permittivity", "methods_and_checks": ["DFT in VASP at 0 K, in small ordered cells, from structures that the learned potential PET-MAD proposed. Each functional has its own relaxations. A ferroelectric cell's permittivity is that of one frozen domain. So a dopant or strain that makes it more polar can lower it here, and yet raise it at room temperature, by bringing the Curie point nearer. No such permittivity has a check against measurements. Of the checks against measurements that bear on such cells, r²SCAN+rVV10 passed 2 and missed 3, as the members' records say. It missed the check of changes with doping and alloying. A doped cell is one arrangement in one shape of cell, either of which can decide the sign of a change."], "agreement": {"margin": 0.3, "all methods": {"on_each_pair's_order": {"agree": 1, "disagree": 0}}, "PBEsol against r²SCAN+rVV10": {"on_each_pair's_order": {"agree": 1, "disagree": 0}, "mean_difference": -1.95, "mean_absolute_difference_as_percent_of_the_mean_size": 25.7}}}, {"quantity": "the permittivity between fields of ±1 MV/cm along the most polarisable axis", "methods_and_checks": ["DFT in VASP at 0 K, in small ordered cells, from structures that the learned potential PET-MAD proposed. Each functional has its own relaxations. Of the checks against measurements that bear on such cells, r²SCAN+rVV10 passed none and missed 1, as the members' records say. A doped cell is one arrangement in one shape of cell, either of which can decide the sign of a change."], "agreement": {"margin": 5.1, "all methods": {"on_each_pair's_order": {"agree": 0, "disagree": 0, "too_close_to_tell": 1}}, "PBEsol against r²SCAN+rVV10": {"on_each_pair's_order": {"agree": 0, "disagree": 0, "too_close_to_tell": 1}, "mean_difference": 3.0, "mean_absolute_difference_as_percent_of_the_mean_size": 1.6}}}, {"quantity": "the gap, in eV", "methods_and_checks": ["DFT in VASP at 0 K, in small ordered cells, from structures that the learned potential PET-MAD proposed. Each functional has its own relaxations, but for the hybrids and any G₀W₀, which are on the r²SCAN+rVV10 structures. Of the checks against measurements that bear on such cells, HSE06 passed 1 and missed none, as the members' records say. A doped cell is one arrangement in one shape of cell, either of which can decide the sign of a change."], "agreement": {"margin": 0.02, "all methods": {"on_each_pair's_order": {"agree": 1, "disagree": 0}}, "PBEsol against r²SCAN+rVV10": {"on_each_pair's_order": {"agree": 1, "disagree": 0}, "mean_difference": -0.37, "mean_absolute_difference_as_percent_of_the_mean_size": 15.1}, "HSE06 against r²SCAN+rVV10": {"on_each_pair's_order": {"agree": 1, "disagree": 0}, "mean_difference": 1.17, "mean_absolute_difference_as_percent_of_the_mean_size": 47.5}, "dielectric-dependent hybrid against r²SCAN+rVV10": {"on_each_pair's_order": {"agree": 1, "disagree": 0}, "mean_difference": 1.17, "mean_absolute_difference_as_percent_of_the_mean_size": 47.5}}}]}